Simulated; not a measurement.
{"formula": "Ca4H6O", "space_group": "P4_2/nmc", "property": "refractive index and optical absorption", "method": {"name": "r²SCAN by independent particles, moved to HSE06's gap, without excitons, local fields, phonons or spin–orbit coupling", "program": "dft", "known_error": "In our tests on 54 crystals with direct gaps over 1.2 eV, it missed the refractive index measured below the gap by 3% on average, while Abbe numbers were about a quarter too high, and absorption near the edge was often only half the measured."}, "notes": ["The remaining notes are on the crystal's structure and ground state.", "The gap in r²SCAN is typically 20 to 30% too narrow, by our tests."], "values": {"refractive_index_at_long_wavelengths": 1.81, "electronic_permittivity": 3.27, "refractive_index_at_589_nm": 1.86, "refractive_index_at_589_nm_by_polarisation": {"across c": 1.87, "along c": 1.85}, "birefringence_at_long_wavelengths": 0.011, "birefringence_at_589_nm": 0.013, "abbe_number": 21, "onset_of_direct_absorption_at_1_per_μm_eV": 4.32, "onset_above_band_gap_eV": 0.13, "onset_of_direct_absorption_at_10_per_μm_eV": 4.83, "direct_absorption_at_589_nm_per_μm": 0, "efficiency_of_an_ideal_solar_cell_0.5_μm_thick_by_direct_absorption_percent": 0.0}, "structure": {"origin_choice": 2, "cell": {"a": 7.592, "c": 5.465}, "sites": [["Ca", "8g", 0.25, 0.005, 0.0494], ["O", "2a", 0.75, 0.25, 0.75], ["H", "4d", 0.25, 0.25, 0.3033], ["H", "8f", 0.5338, 0.4662, 0.25]], "relaxed_in": "r²SCAN", "starting_structure": "a calculated one from the Alexandria database"}, "ground_state": {"method": "r²SCAN", "program": "dft", "energy_above_hull_meV_per_atom": 33, "magnetic_order": "none"}, "notes_on_the_results": {"notes": ["Every transition is moved up by 0.62 eV, which makes the least direct gap 4.18 eV, as in HSE06. That is also its band gap.", "The transition across r²SCAN's least direct gap, at Γ, is weak: its Kane energy 2|p|²/m is 0.14 eV, as a mean over polarisations (0.00 across c and 0.43 along c). The first transition at that point whose mean Kane energy is 1 eV or more lies 1.26 eV higher.", "Some polarisation reaches 1 per μm at 4.20 eV, and at 4.54 eV all of them do, a spread of 0.34 eV. By axis, it is first reached at 4.54 eV across c and 4.20 eV along c.", "Up to 11 eV, the mean ε₂, smoothed by 0.1 eV, has peaks of 6.4 at 5.9 eV, 4.1 at 7.0 eV and 3.3 at 10.2 eV.", "The onsets share the error of HSE06's gap. In our tests on crystals other than halides to which it gave 4 to 6 eV, HSE06 missed 14 measured band gaps by 0.4 eV on average, nearly always too narrow, and 28 edges of absorption by as much, either way."]}, "run_times": {"this_property": ["HSE06 single point with band energies (22 atoms, 16 k-points, bands at 1 k-point): 9 s on 16 vCPUs (Intel Xeon).", "r²SCAN single point with independent-particle optics (22 atoms, 48 k-points, 12-point k-mesh for the optics, 159 bands, k·p interpolation between the k-points): 40 s on 4 vCPUs (Intel Xeon).", "r²SCAN single point with independent-particle optics (22 atoms, 48 k-points, 1 k-point for the optics, 79 empty bands): 12 s on 4 vCPUs (Intel Xeon).", "Together these used 5.9 vCPU-minutes."]}}